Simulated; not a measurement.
{"formula": "MgCdTe2", "space_group": "P3m1", "property": "self-trapping of a carrier as a small polaron", "of": {"carrier": "electron"}, "method": {"name": "r²SCAN+rVV10 supercell at one k-point, searched from several distortions in PBEsol, with the carrier's self-interaction avoided by taking its energy from an orbital of the distorted, neutral cell and its forces from a run with a twentieth of it", "program": "VASP 6.6.1, with our DFT code for the permittivities", "known_error": "In 34 cases in oxides and halides, of which only three were free holes, it agreed with measurement on whether a carrier traps itself."}, "notes": ["A starting distortion around a single atom was calculated for Cd, and for no other element.", "The values leave out spin–orbit coupling.", "The remaining notes are on the crystal's structure and ground state.", "The gap in r²SCAN+rVV10 is typically 20 to 30% too narrow, by our tests.", "With spin–orbit coupling a gap in r²SCAN+rVV10 is usually too narrow, so it needn't be nearer the real one than the gap without."], "caution": "Some of these results are doubtful; see the notes after them.", "values": {"trapping_energy_eV": 0.0}, "structure": {"cell": {"a": 4.584, "c": 7.483}, "sites": [["Mg", "1a", 0, 0, 0], ["Cd", "1b", "1/3", "2/3", 0.4951], ["Te", "1a", 0, 0, 0.6266], ["Te", "1b", "1/3", "2/3", 0.1175]], "relaxed_in": "r²SCAN+rVV10", "starting_structure": "a calculated one from the Alexandria database"}, "ground_state": {"method": "r²SCAN+rVV10", "program": "our DFT code", "energy_above_hull_meV_per_atom": 4, "magnetic_order": "none"}, "notes_on_the_results": {"notes": ["The supercell has 48 atoms, and its images lie 11.8 Å apart. In that cell, at one mean-value k-point, away from Γ, VASP relaxed one starting distortion with PBEsol, in which it never bound the electron, and then that one with r²SCAN+rVV10. In r²SCAN+rVV10, at that k-point, the undistorted cell's lowest empty orbital is 57% on Te and 41% on Cd, counting only what lies within spheres about the atoms, which would miss much of it if it is s-like.", "No self-trapped electron was found. From the likeliest starting structure it spread too far to count as localised in both functionals, even when the forces that it exerts on the atoms were artificially increased. So the trapping energy is given as 0. A large polaron, wider than the cell, isn't ruled out.", "Another form of this crystal is 1 meV per atom lower, so this one may be unstable to a distortion that this supercell can't hold."]}, "run_times": {"this_property": ["Our DFT code, r²SCAN single point, 2 runs (4 atoms): 5 s (75 k-points) and 7 s (320 k-points) on 4 vCPUs (AMD EPYC).", "Our DFT code, r²SCAN single point with band energies, 2 runs (4 atoms, 75 k-points): 5 s (bands at 7 k-points) and 9 s (bands at 68 k-points) on 4 vCPUs (AMD EPYC).", "Our DFT code, r²SCAN DFPT Γ-point phonons, permittivity and Born charges with their ground state (4 atoms, 144 k-points, further k-points of its own for the field's response): 69 s on 4 vCPUs (AMD EPYC).", "pydefect, finite-size charge corrections: 2 s on 4 vCPUs (Intel Xeon)."]}}